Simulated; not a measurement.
{"formula": "InAlAs2", "space_group": "R3m", "property": "point defect", "of": {"defect": "interstitial As"}, "method": {"name": "r²SCAN+rVV10 supercell at one k-point, searched from several starting structures in PBEsol, corrected for its size, and set against HSE06's band edges", "program": "VASP 6.6.1, with our DFT code for the band edges and the permittivity, and pydefect 0.10.1 for the correction", "known_error": "This sort of defect wasn't checked systematically, but donors' levels deeper than 0.1 eV were 0.4 eV from measured ones on average, and anion vacancies' 0.6 eV, and localised holes were up to 0.8 eV too deep; formation energies were 0.5 eV off for Schottky and Frenkel pairs, nearly all in halides, and a like calculation of neutral oxygen vacancies was 0.8 eV off."}, "notes": ["Charges from +1 to −3 were calculated, in a supercell of 48 atoms whose images lie 11.0 Å apart. There, at one mean-value k-point, away from Γ, VASP relaxed 17 defect structures with PBEsol, and then, with r²SCAN+rVV10, the best at each charge that the defect held. A relaxation stops, often at its first step in the second functional, once it is predicted to gain under 4 meV more in the first or 8 meV in the second, and that gain is counted. One that runs out of steps may have up to 50 meV left. The size correction (after Kumagai and Oba) uses a static permittivity of 12.2."], "caution": "Some of these results are doubtful; see the notes after them.", "values": {"host_band_gap_eV": 1.38, "stable_charges": [1, 0, -1], "transition_levels": [{"charges": "+1/0", "above_valence_band_eV": null, "below_conduction_band_eV": null}, {"charges": "0/-1", "above_valence_band_eV": 0.72, "below_conduction_band_eV": 0.67, "kind": "hole localised at the defect"}], "formation_energy_with_fermi_level_at_valence_band_top_eV": {"+1": 2.33, "0": 2.74, "-1": 3.46}, "formation_energy_with_fermi_level_in_mid_gap_eV": 2.74, "growth_for_these_energies": {"favours_the_defect": "most", "chemical_potentials_from_elements_at_0_K_eV": {"As": 0.0}, "in_equilibrium_with": ["the phases into which the crystal would decompose, in its place", "elemental As"]}, "opposite_growth": {"chemical_potentials_from_elements_at_0_K_eV": {"As": -0.72}, "in_equilibrium_with": ["the phases into which the crystal would decompose, in its place", "elemental In", "solid AlAs from the Materials Project"], "adds_to_formation_energy_eV": 0.72}, "unpaired_electrons": {"+1": 0, "0": 1, "-1": 0}}, "structure": {"cell": {"a": 4.149, "c": 20.368}, "sites": [["In", "3a", 0, 0, 0], ["Al", "3a", 0, 0, 0.4989], ["As", "3a", 0, 0, 0.1293], ["As", "3a", 0, 0, 0.6186]], "relaxed_in": "r²SCAN+rVV10", "starting_structure": "a guess, made by putting other elements into another crystal's structure, and relaxing or resizing it with learned potentials"}, "ground_state": {"method": "r²SCAN+rVV10", "program": "our DFT code", "energy_above_hull_meV_per_atom": 25, "magnetic_order": "none"}, "notes_on_the_results": {"notes": ["Aligned by the mean electrostatic potential, HSE06's valence-band top lies 0.18 eV below r²SCAN+rVV10's, and its conduction-band bottom 0.11 eV above r²SCAN+rVV10's, whose gap is 1.09 eV with the supercell's settings. Unless it is said below, a deep level stays put while those edges move, so its depth changes by that edge's shift.", "The level (+1/0) isn't settled, since if the localised hole comes out too deep, it comes out too near the valence band. The crossing (+1/−1) doesn't depend on that, and lies 0.56 eV above the valence-band top. At the level (0/−1) the hole is localised on and around one As (one with 2 Al and 1 In neighbours). Its energy is taken from the orbital that it empties, in the distorted cell with that orbital filled, since r²SCAN would spread it out, and moves with the valence-band top from r²SCAN to HSE06. In our tests holes that spread this far over their neighbours came out 0.2 to 0.3 eV too deep in a cell of the usual size.", "At a charge of −1, it has 2 Al at 2.34 to 2.59 Å, 1 As at 2.51 Å and 1 In at 2.78 Å, and one As atom has moved 1.3 Å away from it. At a charge of +1, it has 1 Al at 2.34 Å and 2 As at 2.41 to 2.56 Å, and one Al atom has moved 0.9 Å away from it. At a charge of 0 the defect has the localised hole. 40% of its orbital is on one As, with 19% on another As nearby. The first As's 2 bonds to Al, of 2.34 to 2.59 Å, lengthen by between 0.03 and 0.20 Å, and its bond to In, of 2.78 Å, lengthens by 0.13 Å.", "These energies put the crystal 24 meV per atom above its competing phases of other formulas, which is within the functional's error, so it is taken as level with them, which narrows the chemical potentials' range or fixes them.", "The following capture's numbers are only for information, and aren't settled, since the carrier is loosely trapped, and in GaN such a one's emission came out 0.8 eV too low. At a charge of 0 the defect can capture an electron from the conduction-band bottom, which frees 0.66 eV. The atoms then move, by 3.1 amu^½ Å in mass-weighted distance, and give 0.21 eV to phonons, so the emission peaks at 0.45 eV. Of that relaxation, 0.05 eV is the correction for the cell's size, mostly for the ions' polarisation beyond it. The motion and its forces are only those within the cell. By the forces that set off that motion, the phonons' mean energy is 28 meV, and so the Huang–Rhys factor is 7.5. That makes the band 0.18 eV wide at half its height in the cold, and 0.26 eV at 300 K. The two states' parabolas cross 0.25 eV up, which is the classical barrier to capture without light. Any error in HSE06's gap passes into these energies.", "These numbers aren't settled, and are only for information. Counted from the valence-band top, the runs put the level (+1/0) at 0.41 eV.", "With the Fermi level at the valence-band top, the formation energy is 6.29 eV at a charge of −2 and 8.05 eV at −3. By these runs those charges are never stable, and in a larger cell the defect may not keep them.", "The charge 0 is stable by only 0.16 eV, which is within this method's error, so it may not be stable at all. Only its likeliest places were calculated, so a lower one may have been missed. Only the nearest neighbours are listed, so longer bonds may be left out.", "The remaining notes are on the crystal's structure and ground state.", "The crystal lies 25 meV per atom above another structure of this formula, one from Alexandria in space group I-42d.", "At its size, the gap in r²SCAN+rVV10 is typically 20 to 40% too narrow, by our tests, and can be under half the real one."]}, "run_times": {"this_property": ["Our DFT code, r²SCAN single point, 2 runs (4 atoms): 5 s (108 k-points) and 5 s (392 k-points) on 4 vCPUs (AMD EPYC).", "Our DFT code, r²SCAN single point with band energies, 3 runs (4 atoms): from 5 s (108 k-points, bands at 68 k-points) to 6 s (196 k-points, bands at 4 k-points) on 4 vCPUs (AMD EPYC), summing to 17 s.", "Our DFT code, HSE06 single point with band energies (4 atoms, 196 k-points, bands at 1 k-point): 26 s on 16 vCPUs (AMD EPYC).", "Our DFT code, r²SCAN DFPT Γ-point phonons, permittivity and Born charges with their ground state (4 atoms, 256 k-points, 1,372-point k-mesh for the density and further k-points of its own for the field's response): 38 s on 16 vCPUs (AMD EPYC).", "pydefect, finite-size charge corrections, 25 runs: 2 s each on 4 vCPUs (Intel Xeon), summing to 50 s.", "Its runs, timed or not, include those on the perfect crystal, and any on an element, but not those behind its hull of competing phases."]}}